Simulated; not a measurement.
{"formula": "MgAu", "space_group": "Pm-3m", "property": "surface energy and work function", "of": {"face": "(1 0 0)", "termination": "half a plane of Au, with Mg at 1.63 Å beneath it as cut"}, "method": {"name": "r²SCAN on a slab", "program": "dft", "known_error": "In our r²SCAN tests, work functions were 0.2 eV too low on average and up to 0.7 (37 faces of 16 crystals), and five elements' mean surface energies within 21% of measurement; compounds' are untested."}, "notes": ["The surface stress is rough: in our test on one face of a metal, it went from 0.8 to 1.9 N/m with the mesh and the thickness.", "The cut leaves half of one plane on each side, and a face that ends in a whole plane can have very different values.", "The cut breaks 37.4 Mg–Au (2.83 Å), 18.7 Au–Au (3.27 Å) and 9.3 Mg–Mg (3.27 Å) bonds per nm², for the two new faces together.", "The slab is bare and stoichiometric. A learned potential (PET-OMat) chose its cut and starting positions, from which r²SCAN relaxed it. A reconstruction may have been missed, and no other thickness was tried.", "The values leave out spin–orbit coupling."], "caution": "The crystal's structure or ground state is in some doubt; see the notes after the results.", "structure": {"cell": {"a": 3.271}, "sites": [["Mg", "1a", 0, 0, 0], ["Au", "1b", 0.5, 0.5, 0.5]], "relaxed_in": "r²SCAN", "starting_structure": "a measured one from the Crystallography Open Database", "slab": {"atoms": 20, "thickness_A": 16.4, "surface_cell": {"a": 3.27, "b": 6.54, "gamma": 90.0}}}, "values": {"surface_energy_J_per_m2": 1.22, "work_function_eV": 4.36, "tensile_surface_stress_averaged_over_directions_N_per_m": 1.1, "outer_atoms_move_out_from_slab_middle_A": {"Au": -0.12}}, "ground_state": {"method": "r²SCAN", "program": "dft", "energy_above_hull_meV_per_atom": 0, "magnetic_order": "none"}, "notes_on_the_results": {"notes": ["Another cut of this face gives 1.24 J/m², as the mean of its two sides.", "The remaining notes are on the crystal's structure and ground state.", "Learned potentials relaxed some other structures of this formula and put them higher, and DFT didn't calculate them, so one may still be lower."]}, "run_times": {"this_property": ["The learned potential PET-OMat, first guess at the structure, which DFT may not use (2 atoms): 10 s on 4 vCPUs (AMD EPYC).", "The learned potential PET-OMat, screening and relaxations of candidate slabs, 3 runs (at most 112 atoms): from 17 s (1 face) to 37 s (7 faces) on 16 vCPUs (AMD EPYC), summing to 73 s.", "r²SCAN relaxation in a fixed cell, 5 runs (cell with vacuum): from 11 s (10 atoms, 144 k-points, 4 steps) to 34 s (32 atoms, 40 k-points, 4 steps) on 16 vCPUs (AMD EPYC), summing to 1.7 min.", "r²SCAN single point, 3 runs (cell with vacuum): from 17 s (14 atoms, 204 k-points) to 45 s (32 atoms, 84 k-points) on 16 vCPUs (AMD EPYC), summing to 89 s.", "r²SCAN single point, 7 runs: from 12 s (2 atoms, 5,780 k-points) to 45 s (4 atoms, 2,940 k-points) on 4 vCPUs (AMD EPYC), summing to 3.3 min.", "Together these used 84 vCPU-minutes.", "These runs were for 5 cuts of its faces together."]}}